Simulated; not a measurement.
{"formula": "Li2O", "space_group": "Fm-3m", "property": "orbital make-up of the electronic states", "method": {"name": "r²SCAN, with Löwdin's projections of the states", "program": "our DFT code", "known_error": "In our tests on 61 crystals, our DFT code and VASP agreed within 0.05 eV on a centre and 1 point on a share nine times in ten, but another choice of orbitals often changes a share by 10 to 60% of itself, and typically moves a centre by 0.1 eV, or by 0.3 for an early metal's d and 0.7 for a metal's p."}, "notes": ["Our DFT code projects the states on free atoms' orbitals, made orthogonal by Löwdin's method, and our own script averages over energy, so counts and shares are approximate.", "A shell's centre is the mean energy of the middle 80% of its filled states, over all its element's atoms, and its marks are the means around their 10% and 90% points. Its count includes its share of the bonds, so a formally empty shell has one too.", "What a shell has below the lowest energy that is counted, as in the 2s bands of N, O and F, is left out, so its count can be short.", "Energies are from the valence-band top, and states are counted down to −12 eV. A shell may have gaps between its marks, so its centre is a mean and needn't be a level. Weight in a distant band can pull a mark far out, and the centre too.", "The shares of the highest filled and the lowest empty state are means over any states that are degenerate with them. Those within 0.3 eV can differ, since a flatter band nearby can outweigh that state.", "The remaining notes are on the crystal's structure and ground state.", "The gap in r²SCAN is typically 20 to 30% too narrow, by our tests."], "caution": "Some of these results are doubtful; see the notes after them.", "values": {"filled_shells": {"O 2p": {"electrons_per_atom": 5.5, "centre_eV": -1.17, "lower_mark_eV": -2.2, "upper_mark_eV": -0.4}}, "shares_within_0.3_eV_of_the_valence_band_top_percent": {"O 2p": 98, "the rest": 2}, "shares_within_0.3_eV_of_the_conduction_band_bottom_percent": {"O 2p": 1, "the rest": 99}, "shares_of_the_highest_filled_state_percent": {"O 2p": 99, "the rest": 1}, "shares_of_the_lowest_empty_state_percent": {"the rest": 100}}, "structure": {"cell": {"a": 4.573}, "sites": [["Li", "8c", 0.25, 0.25, 0.25], ["O", "4a", 0, 0, 0]], "relaxed_in": "r²SCAN", "starting_structure": "a measured one from the Crystallography Open Database"}, "ground_state": {"method": "r²SCAN", "program": "our DFT code", "energy_above_hull_meV_per_atom": 0, "magnetic_order": "none"}, "notes_on_the_results": {"notes": ["The rest of the states lies in shells that aren't named, such as most elements' outer s, or in no orbital, as between the atoms. At the conduction-band bottom it is so large that the named shells are a poor description. Most metals' empty p shells aren't projected on, so their neighbours' counts and shares take in part of that weight."]}, "run_times": {"this_property": ["Our DFT code, r²SCAN single point with density of states (3 atoms, 10×10×10 k-mesh, 21×21×21 k-mesh for the density of states): 2 s on 4 vCPUs (Intel Xeon)."]}}